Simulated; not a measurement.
{"formula": "Cu2NiSi", "space_group": "P4/mmm", "property": "orbital make-up of the electronic states", "method": {"name": "r²SCAN, with Löwdin's projections of the states", "program": "our DFT code", "known_error": "In our tests on 61 crystals, our DFT code and VASP agreed within 0.05 eV on a centre and 1 point on a share nine times in ten, but another choice of orbitals often changes a share by 10 to 60% of itself, and typically moves a centre by 0.1 eV, or by 0.3 for an early metal's d and 0.7 for a metal's p."}, "notes": ["Our DFT code projects the states on free atoms' orbitals, made orthogonal by Löwdin's method, and our own script averages over energy, so counts and shares are approximate.", "A shell's centre is the mean energy of the middle 80% of its filled states, over all its element's atoms, and its marks are the means around their 10% and 90% points. Its count includes its share of the bonds, so a formally empty shell has one too.", "Energies are from the Fermi level, and states are counted down to −12 eV, or −17 for Si 3p. A shell may have gaps between its marks, so its centre is a mean and needn't be a level. Weight in a distant band can pull a mark far out, and the centre too.", "Densities of states are of both spins, and are converged to about 5%, except beside narrow peaks and in dips. Those at the Fermi level are averaged over about 0.1 eV, so beside a steep edge they take in its tail.", "The rest of the states lies in shells that aren't named, such as most elements' outer s, or in no orbital, as between the atoms. Most metals' empty p shells aren't projected on, so their neighbours' counts and shares take in part of that weight."], "values": {"filled_shells": {"Cu 3d": {"electrons_per_atom": 9.7, "centre_eV": -3.68, "lower_mark_eV": -5.2, "upper_mark_eV": -2.1}, "Ni 3d": {"electrons_per_atom": 8.9, "centre_eV": -2.13, "lower_mark_eV": -4.4, "upper_mark_eV": -0.9}, "Si 3p": {"electrons_per_atom": 3.2, "centre_eV": -4.81, "lower_mark_eV": -7.8, "upper_mark_eV": -0.8}}, "states_at_the_fermi_level_per_eV_per_atom": 0.43, "mean_states_per_eV_per_atom_in_ranges_from_the_fermi_level": {"−1.5 to 0 eV": 0.64, "−0.3 to 0 eV": 0.52, "0 to 0.3 eV": 0.38, "0 to 1.5 eV": 0.3}, "shares_at_the_fermi_level_percent": {"Ni 3d": 37, "Si 3p": 30, "Cu 3d": 16, "the rest": 17}, "states_at_the_fermi_level_per_eV_per_atom_of_its_element": {"Cu 3d": 0.14, "Ni 3d": 0.63, "Si 3p": 0.51}}, "structure": {"cell": {"a": 3.478, "c": 3.689}, "sites": [["Cu", "2e", 0, 0.5, 0.5], ["Ni", "1a", 0, 0, 0], ["Si", "1c", 0.5, 0.5, 0]], "relaxed_in": "r²SCAN", "starting_structure": "a calculated one from the Alexandria database"}, "ground_state": {"method": "r²SCAN", "program": "our DFT code", "energy_above_hull_meV_per_atom": 78, "magnetic_order": "none"}, "notes_on_the_results": {"notes": ["Within 1.5 eV of the Fermi level the density of states, per eV and atom and averaged over about 0.1 eV, is highest (1.75) at the lower end of that range. Within 1.5 eV of the Fermi level it is lowest (0.25) at −0.85 eV."]}, "run_times": {"this_property": ["Our DFT code, r²SCAN single point with density of states (4 atoms, 10×10×10 k-mesh, 6,498-point k-mesh for the density of states): 14 s on 4 vCPUs (AMD EPYC)."]}}